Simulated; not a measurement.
{"formula": "Rb4Sr3UO8", "space_group": "R-3m", "property": "orbital make-up of the electronic states", "method": {"name": "r²SCAN, with Löwdin's projections of the states", "program": "our DFT code", "known_error": "In our tests on 61 crystals, our DFT code and VASP agreed within 0.05 eV on a centre and 1 point on a share nine times in ten, but another choice of orbitals often changes a share by 10 to 60% of itself, and typically moves a centre by 0.1 eV, or by 0.3 for an early metal's d and 0.7 for a metal's p."}, "notes": ["Our DFT code projects the states on free atoms' orbitals, made orthogonal by Löwdin's method, and our own script averages over energy, so counts and shares are approximate.", "A shell's centre is the mean energy of the middle 80% of its filled states, over all its element's atoms, and its marks are the means around their 10% and 90% points. Its count includes its share of the bonds, so a formally empty shell has one too.", "What a shell has below the lowest energy that is counted, as in the 2s bands of N, O and F, is left out, so its count can be short.", "Energies are from the valence-band top, and states are counted down to −12 eV, or −17 for Rb 4p. A shell may have gaps between its marks, so its centre is a mean and needn't be a level. Weight in a distant band can pull a mark far out, and the centre too.", "In reality the 5f states of U are much changed by spin–orbit coupling and by correlation, which are left out, so their figures are only a rough guide.", "The shares of the highest filled and the lowest empty state are means over any states that are degenerate with them. Those within 0.3 eV can differ, since a flatter band nearby can outweigh that state.", "The rest of the states lies in shells that aren't named, such as most elements' outer s, or in no orbital, as between the atoms. Most metals' empty p shells aren't projected on, so their neighbours' counts and shares take in part of that weight.", "The empty d shell of Sr is projected on for the shares, and not for the counts.", "The d shells of Sr and U are wide enough to take in part of the neighbours' states, so their weight in the filled states can be too high.", "These states are calculated without spin–orbit coupling, which would split Rb 4p.", "The remaining notes are on the crystal's structure and ground state.", "Where empty 5f levels set the gap, that in r²SCAN can be far narrower than a hybrid functional's, and we haven't tested it against measurement."], "values": {"filled_shells": {"Rb 4p": {"electrons_per_atom": 5.9, "centre_eV": -11.13, "lower_mark_eV": -13.0, "upper_mark_eV": -10.4}, "U 6d": {"electrons_per_atom": 1.7, "centre_eV": -3.69, "lower_mark_eV": -4.2, "upper_mark_eV": -3.2}, "U 5f": {"electrons_per_atom": 2.4, "centre_eV": -2.66, "lower_mark_eV": -3.2, "upper_mark_eV": -1.8}, "O 2p": {"electrons_per_atom": 5.1, "centre_eV": -2.16, "lower_mark_eV": -3.8, "upper_mark_eV": -0.5}}, "shares_within_0.3_eV_of_the_valence_band_top_percent": {"O 2p": 90, "Sr 4d": 4, "the rest": 6}, "shares_within_0.3_eV_of_the_conduction_band_bottom_percent": {"U 5f": 98, "O 2p": 1}, "shares_of_the_highest_filled_state_percent": {"O 2p": 95, "the rest": 5}, "shares_of_the_lowest_empty_state_percent": {"U 5f": 99, "the rest": 1}}, "structure": {"cell": {"a": 7.353, "c": 19.475}, "sites": [["Rb", "3a", 0, 0, 0], ["Rb", "9e", 0.5, 0, 0], ["Sr", "9d", 0.5, 0, 0.5], ["U", "3b", 0, 0, 0.5], ["O", "6c", 0, 0, 0.23], ["O", "18h", 0.1393, 0.8607, 0.5595]], "relaxed_in": "r²SCAN", "starting_structure": "a calculated one from the Alexandria database"}, "ground_state": {"method": "r²SCAN", "program": "our DFT code", "energy_above_hull_meV_per_atom": 45, "magnetic_order": "none"}, "notes_on_the_results": {"notes": ["The highest energy at which Rb 4p holds most of the states is −10.26 eV, and the next band begins 6.15 eV above that."]}, "run_times": {"this_property": ["Our DFT code, r²SCAN single point with density of states, 2 runs (16 atoms, 4×4×4 k-mesh, 9×9×9 k-mesh for the density of states): 24 to 32 s each on 16 vCPUs (Intel Xeon).", "Of these, the runs added for the analysis of the shells (methods run: r²SCAN) used 6.4 vCPU-minutes.", "Of these, the runs added for the analysis of the band edges (methods run: r²SCAN) used 8.5 vCPU-minutes.", "A calculation may also rest on runs that weren't added for it."]}}